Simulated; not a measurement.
{"formula": "Sr2CuInO3S", "space_group": "P4/nmm", "property": "effective masses", "method": {"name": "r²SCAN without spin–orbit coupling or phonons, as the bare bands' conductivity masses, averaged over each edge's carriers at 300 K", "program": "The DFT code and BoltzTraP2 26.3.1", "known_error": "In our tests against HSE06 with spin–orbit coupling, r²SCAN's mean masses were 8% off for the electrons of 12 semiconductors and 13% off for the holes of nine, which were mostly too light."}, "notes": ["A carrier's mass is the harmonic mean over directions.", "The distance to the next band is the least at one k-point, among the states within 0.1 eV of the edge.", "Values are capped at 50 mₑ. A heavier mass is only rough, and the interpolation's noise can make it far too light.", "The remaining notes are on the crystal's structure and ground state.", "r²SCAN puts Cu's and Ag's filled d levels too high, so such a compound's gap is typically 0.8 to 1.5 eV too narrow, and can close."], "values": {"electron_mass_mₑ": 0.28, "electron_masses_by_direction_mₑ": {"in the ab plane": 0.25, "along c": 0.34}, "electron_density_of_states_mass_mₑ": 0.27, "effective_density_of_conduction_states_at_300_K_per_cm3": 3.5e+18, "conduction_bottom_at": "Γ", "distance_to_the_next_conduction_band_eV": 0.82, "hole_mass_mₑ": 1.4, "hole_masses_by_direction_mₑ": {"in the ab plane": 0.91, "along c": "over 50"}, "hole_density_of_states_mass_mₑ": 3.5, "effective_density_of_valence_states_at_300_K_per_cm3": 1.7e+20, "valence_top_at": "Z", "distance_to_the_next_valence_band_eV": 0.0}, "structure": {"origin_choice": 2, "cell": {"a": 4.09, "c": 15.518}, "sites": [["Sr", "2c", 0.25, 0.25, 0.1767], ["Sr", "2c", 0.25, 0.25, 0.4132], ["Cu", "2a", 0.75, 0.25, 0], ["In", "2c", 0.25, 0.25, 0.6998], ["O", "2c", 0.25, 0.25, 0.5651], ["O", "4f", 0.75, 0.25, 0.276], ["S", "2c", 0.25, 0.25, 0.9158]], "relaxed_in": "r²SCAN", "starting_structure": "a calculated one from the Materials Cloud three-dimensional crystals database, as copied in the data set Massive Atomic Diversity"}, "ground_state": {"method": "r²SCAN", "program": "dft", "energy_above_hull_meV_per_atom": 68, "magnetic_order": "none"}, "notes_on_the_results": {"notes": ["The valence band comes within 0.02 eV of its top at Γ too.", "Holes, whose edge lies at Z: 0.91 mₑ in the ab plane and over 1100 along c, with a harmonic mean of 1.37. Their band comes within 0.02 eV of that edge at Γ, where the gap counts as direct. Their density-of-states mass, with all bands and valleys, is 3.53 mₑ. Two bands meet at the edge."]}, "run_times": {"this_property": ["r²SCAN single point with band energies, 2 runs (16 atoms, 32 k-points): 7 s (bands at 1 k-point) and 14 s (bands at 30 k-points) on 4 vCPUs (AMD EPYC).", "r²SCAN single point with band energies, 5 runs (16 atoms, 32 k-points): from 8 s (bands at 163 k-points) to 15 s (bands at 320 k-points) on 16 vCPUs (AMD EPYC), summing to 51 s.", "BoltzTraP2, band interpolation and Boltzmann transport (16 atoms, 4 bands, 404 irreducible k-points): 11 s on 4 vCPUs (AMD EPYC).", "Together these used 16 vCPU-minutes."]}}